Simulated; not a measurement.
{"material": "amorphous Al₃₁Ti₂₄B₂₃Si₂₂ oxide", "family": "silicate glasses and oxynitrides", "design": {"base": "Si", "second": "Al", "second_percent": 31, "third": "B", "third_percent": 23, "fourth": "Ti", "fourth_percent": 24, "nitrogen": 0}, "nominal_atomic_percent": {"Al": 11.36, "B": 8.42, "O": 63.37, "Si": 8.06, "Ti": 8.79}, "method": "One cell of this glass, which learned potentials quenched from the melt and DFT then relaxed. One cell's values scatter about the glass's. Springs kept the hot anions from pairing. So fast a quench leaves more disorder than a real glass has, and the composition may really crystallise or unmix. VASP then calculated the cells in r²SCAN+rVV10 at one k-point, without spin. A cell counts as relaxed if no force is over 0.15 eV/Å. A learned potential proposes how the ions follow a strain or a field, and directions in which it slides are pinned. That can leave one cell's modulus a fifth too high. The moduli are Voigt's averages, an upper bound. Neighbours are counted within 1.32 times the cation's usual distance to its three nearest anions, and their means are over the cations. The mean bond length averages each kind of bond's median. The formation energy is from the elements' crystals and molecules, whose runs had their own cutoff and k-meshes, with no correction. The electrons' responses are plain r²SCAN's. The spectrum is of independent electrons on a finer mesh, with the empty bands raised by HSE06's shift. Tauc's line is fitted where α is 30,000 to 200,000 per cm, and no gap is given where it ends well below the cells' lowest transitions. The index is at 633 nm, from ε∞ in a finite field, with that spectrum's dispersion.", "check_against_measurements": {"summary": "Against measurements on dense films and bulk glasses of oxides and oxynitrides, this method's mean error, and its root-mean-square error in a change, were: density 1% low and 5% (45 cases); Young's modulus 18% low and 21% (29 cases); index 1% high and 3% (34 cases); dielectric constant κ 3% low and 37% (76 cases); Tauc gap 13% low and 23% (31 cases, and 1 with no value). Over amorphous materials of all sorts, they were 1% high and 2% for 50 bond lengths, and 1% high and 13% for 53 coordination numbers. No formation energy or thermal conductivity was compared.", "properties": {"density": {"bar": "met", "least_change_taken_as_resolved": "12%"}, "Young's modulus": {"bar": "missed, with an error in a change of 21% (23% among films), against a bar of 11% and 64% for predicting no change", "least_change_taken_as_resolved": "26%"}, "refractive index": {"bar": "missed, with an error in a change of 4.1% among films, against a bar of 3.5% and 19% for predicting no change", "least_change_taken_as_resolved": "7%"}, "dielectric constant κ": {"bar": "missed, with an error in a change of 37% (45% among films), against a bar of 15% and 90% for predicting no change", "least_change_taken_as_resolved": "45%"}, "Tauc gap": {"bar": "missed, with an error in a change of 23%, against a bar of 9% and 39% for predicting no change", "least_change_taken_as_resolved": "26%"}, "mean bond length": {"bar": "missed, with an error in a change of 2.7% among films, against a bar of 2% and 22% for predicting no change", "least_change_taken_as_resolved": "4%"}, "mean coordination number": {"bar": "missed, with an error in a change of 13% (15% among films), against a bar of 10% and 69% for predicting no change", "least_change_taken_as_resolved": "17%"}}}, "atoms_in_the_cell": {"Al": 12, "B": 8, "O": 64, "Si": 8, "Ti": 9}, "density_g_per_cm3": 2.816, "youngs_modulus_gpa": 75.495, "mean_coordination": 4.189, "mean_bond_length_angstrom": 1.72, "formation_energy_ev_per_atom": -3.001, "static_dielectric_constant": 7.7, "refractive_index": 1.744, "tauc_gap_ev": 4.432, "bulk_modulus_gpa": 52.204, "shear_modulus_gpa": 29.983, "electronic_dielectric_constant": 2.955, "hse06_gap_between_levels_at_gamma_ev": 3.896, "failures": [], "structure_from_the_learned_potential": {"cubic_cell_side_angstrom": 10.805, "positions_angstrom": {"Al": [[2.799, 4.791, 7.982], [8.209, 2.258, 8.913], [1.863, 0.393, 0.956], [10.759, 2.028, 2.889], [7.066, 8.519, 1.304], [3.003, 9.619, 8.808], [4.85, 7.121, 8.391], [2.603, 2.665, 6.424], [2.737, 8.329, 5.581], [3.743, 1.908, 9.288], [2.319, 3.046, 0.871], [10.728, 7.468, 2.699]], "B": [[7.073, 6.837, 9.937], [2.736, 7.597, 2.252], [8.898, 5.757, 5.983], [7.698, 10.558, 7.656], [1.709, 10.475, 3.732], [4.39, 1.137, 4.681], [0.198, 2.32, 9.366], [10.192, 4.599, 2.633]], "O": [[2.202, 10.473, 2.512], [1.049, 3.122, 10.104], [3.227, 5.107, 9.945], [9.601, 4.051, 1.333], [1.454, 7.487, 6.34], [5.951, 8.001, 7.369], [9.813, 3.013, 9.231], [9.208, 5.482, 9.864], [7.614, 7.19, 0.319], [3.861, 1.527, 5.927], [5.725, 9.247, 0.52], [3.823, 8.382, 2.351], [3.945, 5.994, 7.507], [5.039, 10.763, 4.852], [2.953, 2.994, 8.136], [1.277, 9.479, 8.57], [6.694, 4.391, 0.753], [4.141, 3.578, 1.447], [5.846, 6.239, 9.709], [8.541, 0.628, 8.278], [2.796, 9.944, 10.747], [7.781, 2.091, 10.641], [8.969, 1.877, 2.554], [1.644, 7.435, 2.973], [7.862, 7.27, 8.87], [2.964, 1.623, 0.024], [9.541, 9.281, 9.847], [6.407, 0.044, 7.376], [2.865, 7.002, 0.908], [3.859, 7.081, 5.014], [7.213, 8.281, 3.01], [3.581, 9.228, 6.965], [0.684, 6.197, 10.315], [0.42, 1.075, 8.957], [6.833, 2.452, 5.34], [0.568, 0.649, 4.005], [8.251, 9.325, 7.333], [10.424, 8.039, 0.975], [0.129, 10.742, 0.78], [5.117, 2.984, 9.713], [4.756, 4.491, 3.831], [9.433, 1.74, 5.182], [1.579, 4.651, 1.137], [2.884, 4.322, 5.996], [1.144, 5.296, 7.923], [9.867, 8.716, 3.581], [7.361, 3.244, 7.817], [3.879, 0.373, 8.452], [5.831, 4.774, 6.287], [10.586, 10.529, 6.507], [3.915, 8.186, 9.427], [10.392, 7.386, 8.173], [8.511, 9.734, 1.513], [1.28, 1.992, 1.777], [10.237, 5.873, 6.01], [8.107, 6.869, 6.239], [4.209, 1.886, 3.56], [1.055, 2.033, 6.179], [6.503, 2.635, 2.656], [10.727, 3.693, 3.433], [2.1, 9.761, 4.779], [8.352, 4.551, 5.703], [7.921, 10.588, 4.086], [10.036, 5.906, 2.766]], "Si": [[4.941, 3.208, 2.907], [2.131, 5.792, 0.135], [0.487, 6.493, 7.069], [9.919, 9.563, 0.612], [0.027, 1.0, 5.575], [7.529, 7.856, 7.345], [7.061, 3.757, 6.326], [8.423, 9.301, 3.256]], "Ti": [[7.85, 3.004, 1.3], [9.815, 7.222, 9.838], [5.145, 4.404, 10.686], [7.941, 1.59, 4.163], [4.297, 5.412, 5.458], [4.723, 10.642, 6.709], [10.518, 4.479, 10.541], [10.558, 10.255, 8.313], [4.024, 8.742, 0.518]]}}, "structure_relaxed_by_dft": {"cubic_cell_side_angstrom": 10.721, "positions_angstrom": {"Al": [[2.764, 4.746, 7.929], [8.174, 2.256, 8.85], [1.843, 0.417, 0.942], [10.674, 2.011, 2.856], [6.996, 8.476, 1.302], [2.956, 9.532, 8.74], [4.795, 7.082, 8.308], [2.583, 2.626, 6.366], [2.697, 8.247, 5.526], [3.764, 1.88, 9.213], [2.335, 3.052, 0.857], [10.678, 7.433, 2.709]], "B": [[7.03, 6.782, 9.829], [2.774, 7.559, 2.293], [8.777, 5.685, 5.837], [7.661, 10.492, 7.581], [1.658, 10.383, 3.711], [4.336, 1.096, 4.625], [0.256, 2.312, 9.289], [10.139, 4.564, 2.666]], "O": [[2.126, 10.352, 2.479], [1.105, 3.125, 10.023], [3.214, 5.059, 9.878], [9.553, 3.996, 1.352], [1.412, 7.354, 6.208], [5.899, 7.973, 7.297], [9.773, 2.998, 9.187], [9.137, 5.447, 9.845], [7.548, 7.174, 0.293], [3.806, 1.461, 5.873], [5.689, 9.251, 0.501], [3.868, 8.343, 2.369], [3.84, 5.995, 7.435], [4.983, 10.628, 4.785], [2.967, 2.961, 8.065], [1.236, 9.333, 8.525], [6.686, 4.387, 0.753], [4.122, 3.578, 1.423], [5.802, 6.182, 9.604], [8.513, 0.631, 8.222], [2.733, 9.875, 10.653], [7.731, 2.055, 10.562], [8.891, 1.844, 2.568], [1.673, 7.397, 3.004], [7.822, 7.18, 8.752], [2.987, 1.614, 0.034], [9.43, 9.209, 9.779], [6.377, 0.085, 7.298], [2.89, 6.966, 0.94], [3.867, 7.056, 4.943], [7.146, 8.169, 2.998], [3.516, 9.116, 6.93], [0.707, 6.198, 10.22], [0.476, 1.069, 8.864], [6.667, 2.408, 5.298], [0.52, 0.646, 3.979], [8.207, 9.258, 7.25], [10.382, 8.016, 0.994], [0.091, 0.019, 0.747], [5.135, 2.965, 9.614], [4.757, 4.473, 3.797], [9.288, 1.715, 5.219], [1.559, 4.647, 1.152], [2.842, 4.279, 5.912], [1.097, 5.201, 7.867], [9.793, 8.643, 3.611], [7.373, 3.248, 7.728], [3.872, 0.34, 8.388], [5.741, 4.752, 6.319], [10.506, 10.413, 6.456], [3.887, 8.125, 9.38], [10.289, 7.301, 8.064], [8.436, 9.669, 1.543], [1.307, 2.005, 1.783], [10.117, 5.726, 5.941], [8.03, 6.827, 6.108], [4.14, 1.865, 3.516], [1.019, 2.028, 6.149], [6.444, 2.593, 2.628], [10.654, 3.649, 3.47], [2.072, 9.705, 4.773], [8.182, 4.512, 5.488], [7.817, 10.479, 4.106], [9.984, 5.872, 2.766]], "Si": [[4.898, 3.178, 2.879], [2.137, 5.783, 0.15], [0.453, 6.38, 6.974], [9.832, 9.52, 0.624], [10.709, 0.994, 5.551], [7.481, 7.794, 7.244], [6.964, 3.721, 6.249], [8.34, 9.201, 3.28]], "Ti": [[7.8, 2.973, 1.308], [9.756, 7.19, 9.741], [5.151, 4.391, 10.583], [7.832, 1.564, 4.155], [4.25, 5.378, 5.401], [4.703, 10.497, 6.643], [10.456, 4.454, 10.488], [10.465, 10.18, 8.256], [3.999, 8.724, 0.53]]}}, "run_times": ["melt and quench on the learned potential PET-MAD-S 1.6 (with VASP's single points, to correct its pressure), 6 runs (98 to 101 atoms): 3,127 to 8,414 s each on 4 vCPUs (AMD EPYC, Intel Xeon).", "r²SCAN+rVV10 relaxation in VASP, 6 runs (98 to 101 atoms): 250 to 915 s each on 16 vCPUs (AMD EPYC, Intel Xeon).", "r²SCAN response to a field in VASP, 4 runs (101 atoms): 1,284 to 1,816 s each on 16 vCPUs (AMD EPYC, Intel Xeon).", "r²SCAN+rVV10 force constants in VASP, 4 runs (101 atoms): 662 to 830 s each on 16 vCPUs (AMD EPYC, Intel Xeon).", "r²SCAN+rVV10 elastic constants in VASP, 6 runs (98 to 101 atoms): 729 to 1,459 s each on 16 vCPUs (AMD EPYC, Intel Xeon).", "HSE06 levels in VASP, 4 runs (101 atoms): 111 to 192 s each on 16 vCPUs (AMD EPYC, Intel Xeon).", "r²SCAN optical spectrum in VASP, 4 runs (101 atoms): 389 to 583 s each on 16 vCPUs (AMD EPYC, Intel Xeon).", "r²SCAN response to a field in VASP (again, by damped steps, as the Born charges had missed their sum rule), 2 runs (101 atoms): 2,358 to 2,513 s each on 16 vCPUs (AMD EPYC)."]}